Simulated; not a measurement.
{"formula": "MnSc2TeO8", "space_group": "Cmmm", "property": "surface energy and band edges", "of": {"face": "(0 2 1)", "termination": "half a plane of TeO2, with O at 0.35 Å beneath it as cut"}, "method": {"name": "r²SCAN+U (U = 1.7 eV on Mn) on a slab, with HSE06 for the band edges that are marked so", "program": "dft", "known_error": "Magnets with a gap are untested, and on ten faces of other crystals ionisation energies were on average 0.8 eV too low in r²SCAN and 0.4 eV off in HSE06, and up to 1.7 and 1.1 too low. No slab in those tests had a U."}, "notes": ["The slab was started in the crystal's magnetic order, and no other was tried at the face.", "The band edges are the crystal's own, and leave out the face's states in the gap.", "The moments are sizes, for each element's outermost atoms, however deep those lie. Each is within a sphere whose radius is about 0.4 of its atom's shortest bond, so a change in that bond at the face changes the value by that alone.", "The cut leaves half of one plane on each side, and a face that ends in a whole plane can have very different values.", "The cut breaks 8.8 Sc–O (2.08 to 2.17 Å), 6.6 Te–O (1.90 to 1.95 Å) and 4.4 Mn–O (1.98 Å) bonds per nm², for the two new faces together.", "With a U, the d or f electrons at a face may have several states, and no other was sought.", "The slab is bare and stoichiometric. A learned potential (PET-OMat) chose its cut and starting positions, from which r²SCAN+U relaxed it, with its middle held. A reconstruction may have been missed.", "The values leave out spin–orbit coupling.", "The remaining notes are on the crystal's structure and ground state.", "In our tests on oxides, the gap in r²SCAN with a U missed measured ones by 0.5 eV on average, and was about as often too wide as too narrow.", "r²SCAN+U can choose the wrong magnetic order, or give one to a crystal that really has none."], "caution": "Some of these results are doubtful; see the notes after them.", "values": {"surface_energy_J_per_m2": 1.32, "ionisation_energy_eV": 6.08, "electron_affinity_eV": 4.95, "ionisation_energy_hse06_eV": 6.88, "electron_affinity_hse06_eV": 4.6, "gap_at_face_eV": 0.61, "filled_surface_states_above_valence_top_eV": 0.29, "empty_surface_states_below_conduction_bottom_eV": 0.23, "tensile_surface_stress_averaged_over_directions_N_per_m": -0.6, "outer_atoms_move_out_from_slab_middle_A": {"O": 0.44, "Te": 0.07}, "moment_within_spheres_of_topmost_atoms_μB": {"Mn": 3.21}, "their_moment_within_spheres_in_the_crystal_μB": {"Mn": 2.64}}, "structure": {"cell": {"a": 6.496, "b": 6.805, "c": 6.109}, "sites": [["Mn", "2a", 0, 0, 0], ["Sc", "4l", 0, 0.5, 0.2407], ["Te", "2d", 0, 0, 0.5], ["O", "4g", 0.2872, 0, 0], ["O", "4h", 0.2918, 0, 0.5], ["O", "8n", 0, 0.1818, 0.2528]], "relaxed_in": "r²SCAN+U (U = 1.7 eV on Mn)", "starting_structure": "a calculated one from the Alexandria database", "slab": {"atoms": 144, "thickness_A": 17.8, "surface_cell": {"a": 7.71, "b": 11.99, "gamma": 100.7}}}, "ground_state": {"method": "r²SCAN+U", "program": "dft", "energy_above_hull_meV_per_atom": 66, "magnetic_order": "antiferromagnetic"}, "notes_on_the_results": {"notes": ["Relaxing forms new O–O bonds of 1.21 Å.", "It moves O atoms by up to 2.1 Å, so the values are of a face that has rearranged, and may no longer end as it was cut.", "Another cut of this face gives 1.26 J/m²."]}, "run_times": {"this_property": ["The learned potential PET-OMat, first guess at the structure, which DFT may not use (24 atoms): 9 s on 4 vCPUs (AMD EPYC).", "The learned potential PET-OMat, screening and relaxations of candidate slabs, 4 runs: from 86 s (at most 96 atoms, 1 face) to 6.0 min (at most 96 atoms, 10 faces) on 16 vCPUs, summing to 18 min.", "r²SCAN+U relaxation in a fixed cell, 8 runs (spin-polarised, cell with vacuum): from 50 s (72 atoms, 6 k-points, 5 steps) to 11 min (96 atoms, 6 k-points, 7 steps) on 16 vCPUs, summing to 38 min.", "r²SCAN+U single point, 16 runs (spin-polarised): from 12 s (24 atoms, 54 k-points) to 5.9 min (144 atoms, 12 k-points, cell with vacuum) on 16 vCPUs, summing to 25 min.", "r²SCAN+U single point with band energies, 4 runs (spin-polarised, cell with vacuum): from 4.8 min (72 atoms, 18 k-points, bands at 22 k-points) to 14 min (144 atoms, 12 k-points, bands at 17 k-points) on 16 vCPUs, summing to 34 min.", "r²SCAN+U single point with band energies (24 atoms, 30 k-points, bands at 1 k-point, spin-polarised): 36 s on 4 vCPUs (Intel Xeon).", "HSE06 single point with band energies (24 atoms, 30 k-points, bands at 1 k-point, spin-polarised): 25 s on 16 vCPUs (AMD EPYC).", "HSE06 single point, 4 runs (spin-polarised, cell with vacuum): from 4.2 min (48 atoms, 8 k-points) to 13 min (96 atoms, 4 k-points) on 16 vCPUs, summing to 40 min.", "Together these used 42 vCPU-hours.", "These runs were for 4 cuts of its faces together."]}}